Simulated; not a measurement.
{"formula": "C10H8ClMnN3O2", "space_group": "P-1", "property": "magnetocrystalline anisotropy and orbital moments", "method": {"name": "r²SCAN with spin–orbit coupling, in the projected form, by second variation", "program": "dft", "known_error": "On insulators with first-row d³ or high-spin d⁵ ions in our tests, it missed the measured anisotropy by up to 0.35 meV per magnetic atom. On eight of those in the DFT code, second variation missed by up to 0.13 meV, which was half of that crystal's measured value, and gave the wrong sign for one with a tiny anisotropy. r²SCAN has no unique form for spins that can tilt. On 60 random magnets with small cells, in the DFT code but with older PAW data and coarser k-meshes, the spin–orbit part in its multicollinear form, which we trust less, differed from the projected form's by a median of 21%, and had the other sign for 6. In the projected form, second variation came within 10% of self-consistent runs for 56 of the 58 of those that had both."}, "notes": ["These values belong to the calculated collinear order, which may well not be the real one, and another order would have others.", "The anisotropy is for 0 K, and includes the dipolar energy. We haven't tested the orbital moments against measurements.", "The remaining notes are on the crystal's structure and ground state.", "Without a U, the gap in r²SCAN+rVV10 of a compound with moments on an open d shell can be several times too narrow.", "r²SCAN+rVV10 can choose the wrong magnetic order, or give one to a crystal that really has none."], "caution": "Some of these results are doubtful; see the notes after them.", "structure": {"cell": {"a": 7.579, "b": 7.927, "c": 9.268, "alpha": 94.69, "beta": 105.12, "gamma": 99.72}, "sites": [["Mn", "2i", 0.1581, 0.0833, 0.176], ["C", "2i", 0.1128, 0.7172, 0.9602], ["C", "2i", 0.1365, 0.2859, 0.4849], ["C", "2i", 0.1641, 0.3209, 0.6391], ["C", "2i", 0.2331, 0.2029, 0.7308], ["C", "2i", 0.2439, 0.0304, 0.5103], ["C", "2i", 0.2739, 0.0556, 0.6659], ["C", "2i", 0.2763, 0.6752, 0.0771], ["C", "2i", 0.28, 0.8794, 0.4317], ["C", "2i", 0.334, 0.7277, 0.479], ["C", "2i", 0.3349, 0.6308, 0.3484], ["O", "2i", 0.0312, 0.612, 0.8479], ["O", "2i", 0.0749, 0.8691, 0.9807], ["N", "2i", 0.1753, 0.1445, 0.4206], ["N", "2i", 0.2514, 0.8742, 0.2823], ["N", "2i", 0.2832, 0.7221, 0.2333], ["H", "2i", 0.08, 0.3714, 0.4075], ["H", "2i", 0.1298, 0.4361, 0.6872], ["H", "2i", 0.2554, 0.2257, 0.8519], ["H", "2i", 0.275, 0.5375, 0.0615], ["H", "2i", 0.329, 0.9609, 0.7338], ["H", "2i", 0.3685, 0.6941, 0.592], ["H", "2i", 0.3666, 0.505, 0.3266], ["H", "2i", 0.4027, 0.744, 0.055], ["Cl", "2i", 0.42, 0.2585, 0.1398]], "relaxed_in": "r²SCAN+rVV10", "starting_structure": "a measured one from the Crystallography Open Database"}, "values": {"anisotropy_constant_MJ_per_m3": 0.042, "anisotropy_energy_meV_per_magnetic_atom": 0.069, "easy_axis": "[−0.41 1 0.37]", "hard_axis": "[1 0.62 0.01]", "direction_is_clear_of_the_known_error": false, "orbital_moments_μB": {"spins along [−0.41 1 0.37]": {"Mn": 0.002}, "spins along [0.52 −0.19 1]": {"Mn": 0.002}}}, "ground_state": {"method": "r²SCAN+rVV10", "program": "dft", "energy_above_hull_meV_per_atom": 225, "magnetic_order": "antiferromagnetic"}, "notes_on_the_results": {"notes": ["In the calculated order, spins are opposed in all of the Mn–Mn pairs at 3.50 Å. The real crystal's pattern can be another.", "Spin–orbit coupling is added to the collinear state by second variation. In r²SCAN the spin moments within atomic spheres are Mn ±4.07, Cl ±0.05 μB. Without spin–orbit coupling, and on a rough k-mesh, the gap is about 2.1 eV.", "The easiest direction comes out as [−0.41 1 0.37]. Spins along [0.52 −0.19 1] cost 0.069 meV per magnetic atom more, and along [1 0.62 0.01], the hardest, 0.191. The barrier between the first two is K = 0.042 MJ/m³. In our tests on insulators semilocal functionals have missed by as much as this K, so which direction is easiest is in some doubt.", "In meV per magnetic atom, the energy along [0.52 −0.19 1] less that along [−0.41 1 0.37] is made of +0.043 from spin–orbit coupling in second variation and +0.025 from the dipolar fields between the atoms (without a sample's shape). Half the change in each element's spin–orbit energy is Mn +0.037, C +0.000, O +0.003, N +0.001, H +0.000, Cl +0.004. That splits what two elements cause together equally between them, and would add up to the first part if second order were exact.", "Orbital moments are means over a site's atoms, projected on orthogonalised (Löwdin) atomic orbitals, in second variation, and positive where parallel to the atom's spin.", "The dipolar part is summed over the spin density of the run without spin–orbit coupling. It leaves out each atom's field on itself, taking an atom to be all the points that lie nearest to it. With touching spheres as the atoms, it would be +0.037 meV per magnetic atom, in place of +0.025.", "In its projected form, r²SCAN sees the spin density only along the direction that is being tested, so a tilt of the spins away from that direction has no exchange field.", "The finest k-mesh has 144 points, with a smearing of 0.05 eV. The directions are compared by their free energies at that smearing. The PAW data and the cutoff, of 594 eV, are the defaults of the DFT code.", "The remaining notes are on the crystal's structure and ground state.", "Its volume ends 6% smaller than in the measured structure from which it began. The calculation leaves out thermal and zero-point expansion."]}, "run_times": {"this_property": ["r²SCAN single point (50 atoms, 18 k-points, spin-polarised): 29 s on 8 vCPUs (Intel Xeon).", "NumPy and SciPy, dipolar sum over the spin density: 37 s on 8 vCPUs (Intel Xeon).", "r²SCAN single point with force-theorem magnetic anisotropy, continued from the converged state, 2 runs (50 atoms, 18 k-points, spin-polarised): 63 s and 3.7 min (144-point k-mesh for the non-self-consistent bands) on 8 vCPUs (Intel Xeon).", "Together these used 47 vCPU-minutes."]}}